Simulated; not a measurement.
{"formula": "SiO2", "space_group": "P2_13", "property": "electric field gradients and quadrupole couplings", "method": {"name": "r²SCAN", "program": "dft", "known_error": "In our tests on 74 crystals, 83 quadrupole couplings of various elements lay typically 10% from the measured ones, and within 25% four times in five, though small ones can be far off."}, "notes": ["The gradients are for atoms at rest. Vzz is the tensor's principal value of largest size. A coupling is the size of eQVzz/h, for the isotope's tabulated quadrupole moment Q (Stone, IAEA, INDC(NDS)-0833, 2021). A site's number counts its element's sites in the structure's order.", "The remaining notes are on the crystal's structure and ground state.", "The gap in r²SCAN is typically 20 to 30% too narrow, by our tests."], "caution": "The crystal's structure or ground state is in some doubt; see the notes after the results.", "values": {"sites": {"Si1": {"Vzz_1e21_V_per_m2": -0.192, "asymmetry": 0.0}, "Si2": {"Vzz_1e21_V_per_m2": 0.46, "asymmetry": 0.0}, "O1": {"Vzz_1e21_V_per_m2": 10.1, "asymmetry": 0.0, "Vzz_axis": "along ⟨111⟩ (towards a neighbouring Si)", "isotope": "17O", "quadrupole_coupling_size_MHz": 6.25, "highest_NQR_line_MHz": 1.88}, "O2": {"Vzz_1e21_V_per_m2": 9.17, "asymmetry": 0.17, "Vzz_axis": "at 17° to its shortest bond (to Si)", "isotope": "17O", "quadrupole_coupling_size_MHz": 5.68, "highest_NQR_line_MHz": 1.69}}}, "structure": {"cell": {"a": 7.095}, "sites": [["Si", "4a", 0.0214, 0.0214, 0.0214], ["Si", "4a", 0.2823, 0.2823, 0.2823], ["O", "4a", 0.1517, 0.1517, 0.1517], ["O", "12b", 0.0412, 0.6393, 0.6627]], "relaxed_in": "r²SCAN", "starting_structure": "a calculated one from the Alexandria database"}, "ground_state": {"method": "r²SCAN", "program": "dft", "energy_above_hull_meV_per_atom": 11, "magnetic_order": "none"}, "notes_on_the_results": {"notes": ["By Löwdin's projections, O1's p orbital along the axis of Vzz holds 1.60 electrons, and the two across it 1.83 each on average; O2's p orbital along the axis of Vzz holds 1.59 electrons, and the two across it 1.82 each on average. These counts move charge from anions to cations, so they compare only between sites with like neighbours, and to about 0.03 electron. In our tests such counts followed large changes of a gradient, but not always those of about 10%.", "The remaining notes are on the crystal's structure and ground state.", "The crystal lies 11 meV per atom above another structure of this formula, a measured one (COD 9005017) in space group P3_221."]}, "run_times": {"this_property": ["r²SCAN single point with electric field gradients (24 atoms, 108 k-points): 15 s on 4 vCPUs (Intel Xeon).", "r²SCAN single point (24 atoms, 108 k-points): 37 s on 4 vCPUs (Intel Xeon).", "Together these used 3.5 vCPU-minutes."]}}